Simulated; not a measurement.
{"formula": "Ba4SrAu2O8", "space_group": "I4/mmm", "property": "effective masses", "method": {"name": "r²SCAN without spin–orbit coupling or phonons, as the bare bands' conductivity masses, averaged over each edge's carriers at 300 K", "program": "The DFT code and BoltzTraP2 26.3.1", "known_error": "We have no test on the edges of a gap that may lie between d levels, whose masses depend strongly on the functional."}, "notes": ["A carrier's mass is the harmonic mean over directions.", "The distance to the next band is the least at one k-point, among the states within 0.1 eV of the edge.", "Spin–orbit coupling on its heavy atoms can change the masses markedly.", "Coordinates of k are in the reciprocal axes of the conventional cell.", "The remaining notes are on the crystal's structure and ground state.", "In our tests on compounds of Rh, Ir, Pd, Pt or Au with oxygen or a halogen, the gap in r²SCAN was typically 30 to 50% narrower than HSE06's, which may itself be too wide."], "caution": "Some of these results are doubtful; see the notes after them.", "values": {"electron_mass_mₑ": 0.68, "electron_masses_by_direction_mₑ": {"in the ab plane": 0.49, "along c": 3.2}, "electron_density_of_states_mass_mₑ": 0.86, "effective_density_of_conduction_states_at_300_K_per_cm3": 2e+19, "conduction_bottom_at": "zone-boundary point k = (1, 0, 0)", "distance_to_the_next_conduction_band_eV": 0.68, "hole_mass_mₑ": 2.1, "hole_masses_by_direction_mₑ": {"in the ab plane": 2.5, "along c": 1.6}, "hole_density_of_states_mass_mₑ": 2.6, "effective_density_of_valence_states_at_300_K_per_cm3": 1.1e+20, "valence_top_at": "zone-boundary point k = (1, 0, 0)", "distance_to_the_next_valence_band_eV": 0.0}, "structure": {"cell": {"a": 8.555, "c": 6.987}, "sites": [["Ba", "8h", 0.2773, 0.2773, 0], ["Sr", "2a", 0, 0, 0], ["Au", "4d", 0, 0.5, 0.25], ["O", "16n", 0, 0.2614, 0.231]], "relaxed_in": "r²SCAN", "starting_structure": "a calculated one, made by putting other elements into a structure from the Materials Project or the Crystallography Open Database and relaxing it with the learned potential PET-OMat"}, "ground_state": {"method": "r²SCAN", "program": "dft", "energy_above_hull_meV_per_atom": 37, "magnetic_order": "none"}, "notes_on_the_results": {"notes": ["The gap of these bands, 1.59 eV, is well under HSE06's with spin–orbit coupling, 2.84, so their edges may be other states than the real ones, or have other shapes."]}, "run_times": {"this_property": ["r²SCAN single point with band energies, 2 runs (15 atoms, 32 k-points): 12 s (bands at 16 k-points) and 16 s (bands at 27 k-points) on 4 vCPUs (AMD EPYC).", "r²SCAN single point with band energies, 4 runs (15 atoms, 32 k-points): from 12 s (bands at 139 k-points) to 23 s (bands at 320 k-points) on 16 vCPUs (AMD EPYC), summing to 64 s.", "BoltzTraP2, band interpolation and Boltzmann transport (15 atoms, 7 bands, 270 irreducible k-points): 9 s on 4 vCPUs (AMD EPYC).", "Together these used 20 vCPU-minutes."]}}